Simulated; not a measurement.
{"formula": "Sc5Sn", "space_group": "Cmmm", "property": "magnetic ground state among collinear orders", "method": {"name": "r²SCAN", "program": "dft", "known_error": "On metals with no moment on V to Ni or in an f shell in our tests, it told rightly whether a magnet has a net moment or is an antiferromagnet in 4 of 7, gave moments to 7 of 18 that have no magnetic order, and made weak magnets' moments several times too large. Its competing phases and elements may have used any of our builds. Put on one zero, their energies agreed within 0.13 meV per atom in nine of ten, but about one magnetic run in fifty ended in another state."}, "notes": ["The moments are spins alone, and a site's is that within a sphere whose radius is about 0.4 of its atom's shortest bond.", "A label such as Sc1 counts that element's sites, in the structure's order.", "The values with spin–orbit coupling rest on a further run, with no atom moved and the spins started along c. All the others leave it out.", "The polarisation is averaged over about 0.1 eV.", "r²SCAN can give a metal moments that are too large, or that the real one lacks, and can choose the wrong order."], "caution": "Some of these results are doubtful; see the notes after them.", "structure": {"cell": {"a": 4.477, "b": 14.162, "c": 4.481}, "sites": [["Sc", "2a", 0, 0, 0], ["Sc", "4i", 0, 0.3328, 0], ["Sc", "4j", 0, 0.1602, 0.5], ["Sn", "2c", 0.5, 0, 0.5]], "relaxed_in": "r²SCAN", "starting_structure": "a calculated one from the Alexandria database"}, "values": {"magnetic_order": "ferromagnetic", "kind_of_order_is_decided_in_this_method": false, "net_moment_μB_per_formula_unit": 2.84, "magnetisation_T": 0.23, "site_moments_μB": {"Sc1": 0.59, "Sc2": 0.36, "Sc3": 0.35, "Sn": -0.06}, "spin_polarisation_at_fermi_level_percent": 36, "with_spin_orbit": {"sizes_of_spin_moments_μB": {"Sc": {"from": 0.35, "to": 0.58}}, "net_spin_moment_μB_per_formula_unit": 2.79}, "without_it_on_the_same_k_points": {"sizes_of_spin_moments_μB": {"Sc": {"from": 0.35, "to": 0.58}}, "net_spin_moment_μB_per_formula_unit": 2.79}, "list_of_orders": [{"order": "parallel spins", "energy_meV_per_magnetic_atom": 0}, {"order": "spins opposed in none of the Sc2–Sc3 pairs at 3.17 Å, all of the Sc2–Sc2 pairs at 3.24 Å, all of the Sc3–Sc3 pairs at 3.39 Å and none of the Sc1–Sc1 pairs at 4.48 Å", "energy_meV_per_magnetic_atom": 1.3}, {"order": "spins opposed in half of the Sc2–Sc3 pairs at 3.17 Å, none of the Sc2–Sc2 pairs at 3.24 Å, none of the Sc3–Sc3 pairs at 3.39 Å and half of the Sc1–Sc1 pairs at 4.48 Å (0.2 to 0.5 μB on Sc)", "energy_meV_per_magnetic_atom": 12.1}]}, "ground_state": {"method": "r²SCAN", "program": "dft", "energy_above_hull_meV_per_atom": 39}, "notes_on_the_results": {"notes": ["By their coarse meshes of k-points, the list's energies can be several meV off.", "The magnetic order is undecided, since the lowest states are too close to rank with confidence. One of them has opposed spins and no net moment, and the values are for another.", "This is the lowest state found from 31 collinear starts. The list's distances and energies, per Sc, are from rougher runs with fewer k-points, on the structure relaxed from parallel spins. With the two compared states relaxed and with the full k-points, the best other state lies 0.6 meV per Sc higher. The list leaves out further states, from +12.4 up."]}}